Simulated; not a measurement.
{"formula": "Y2MnPdO6", "space_group": "P2_1/c", "property": "phonon spectrum", "method": {"name": "harmonic phonons by finite displacements in r²SCAN+U", "program": "The DFT code for the forces and phonopy 4.13 for the interpolation, with our own scripts for the force constants and sums", "known_error": "In our tests of r²SCAN on magnetic insulators, mostly with a U, the highest optical frequency at Γ, without any longitudinal shift, was typically 1% from the measured one and at worst 35% (17 crystals), and the entropy, which lacks the spins' part, up to 22% too low (4)."}, "notes": ["The force constants are from frozen waves at 8 distinct wavevectors, on a superlattice that is at least 10 Å across.", "The LO–TO splitting is from Born charges and ε∞ found by perturbation theory with PBEsol+U, on the crystal as relaxed in PBEsol+U, with a U of 3.9 eV on Mn and 3.5 eV on Pd, so the longitudinal modes and the highest frequency are less sure than the rest.", "The optical frequencies at Γ are without the shift of the longitudinal modes.", "The sums over the modes are given whether or not the crystal survives to each temperature, and leave out anharmonicity, thermal expansion and the spins' part.", "An instability between the calculated wavevectors could be missed, as could a weak one to a uniform strain.", "The Debye temperature is that of a Debye spectrum with the same mean frequency, and can lie far from the usual one, which rests on the sound waves.", "The dispersion's lines are in the reciprocal axes of the conventional cell, and run from Γ up to the wave that doubles the primitive cell. A point with * is interpolated, which is least sure for the lowest branches, and can make a real mode imaginary. At ζ = 0 the longitudinal modes have their shift for that direction.", "Wavevectors q are in the reciprocal axes of the conventional cell.", "The remaining notes are on the crystal's structure and ground state.", "r²SCAN+U can choose the wrong magnetic order, or give one to a crystal that really has none."], "caution": "The crystal's structure or ground state is in some doubt; see the notes after the results.", "structure": {"cell": {"a": 5.297, "b": 5.715, "c": 9.183, "beta": 123.89}, "sites": [["Y", "4e", 0.2756, 0.076, 0.7522], ["Mn", "2a", 0, 0, 0], ["Pd", "2d", 0.5, 0, 0.5], ["O", "4e", 0.1102, 0.0508, 0.2352], ["O", "4e", 0.2363, 0.7121, 0.0675], ["O", "4e", 0.3526, 0.1756, 0.0548]], "relaxed_in": "r²SCAN+U (U = 1.7 eV on Mn)", "starting_structure": "a calculated one from the Open Quantum Materials Database"}, "values": {"has_imaginary_modes": false, "highest_frequency_cm-1": 602, "optical_frequencies_at_gamma_cm-1": [87, 121, 124, 132, 138, 149, 151, 153, 158, 158, 162, 169, 172, 197, 216, 230, 232, 248, 253, 254, 269, 277, 285, 288, 304, 308, 323, 323, 334, 345, 363, 385, 388, 398, 398, 406, 415, 435, 442, 444, 458, 474, 475, 481, 490, 492, 493, 493, 511, 515, 529, 530, 533, 535, 542, 544, 547], "highest_longitudinal_frequency_at_gamma_cm-1": 602, "frequencies_at_zone_boundary_cm-1": {"q = (0, 0, 1/2)": [64, 64, 78, 78, 110, 110, 138, 138, 143, 143, 159, 159, 167, 167, 173, 173, 208, 208, 228, 228, 249, 249, 255, 255, 285, 285, 292, 292, 325, 325, 329, 329, 358, 358, 385, 385, 397, 397, 420, 420, 442, 442, 473, 473, 474, 474, 482, 482, 487, 487, 505, 505, 530, 530, 537, 537, 544, 544, 588, 588], "q = (1/2, 0, 1/2)": [81, 81, 103, 103, 115, 115, 121, 121, 142, 142, 150, 150, 176, 176, 188, 188, 197, 197, 228, 228, 232, 232, 240, 240, 279, 279, 292, 292, 313, 313, 347, 347, 358, 358, 376, 376, 404, 404, 432, 432, 442, 442, 460, 460, 475, 475, 483, 483, 495, 495, 525, 525, 538, 538, 545, 545, 553, 553, 589, 589], "q = (1/2, 0, 0)": [84, 96, 104, 113, 113, 114, 130, 130, 133, 139, 140, 148, 172, 179, 187, 192, 205, 208, 219, 221, 226, 237, 237, 244, 268, 268, 280, 299, 311, 327, 345, 350, 355, 359, 368, 369, 407, 419, 421, 429, 450, 458, 461, 463, 471, 481, 482, 492, 493, 498, 515, 516, 534, 537, 557, 561, 565, 566, 581, 599], "q = (0, 1/2, 1/2)": [86, 86, 87, 87, 116, 116, 124, 124, 140, 140, 169, 169, 181, 181, 203, 203, 203, 203, 210, 210, 226, 226, 241, 241, 259, 259, 308, 308, 310, 310, 335, 335, 352, 352, 393, 393, 414, 414, 420, 420, 447, 447, 464, 464, 489, 489, 496, 496, 498, 498, 514, 514, 523, 523, 540, 540, 564, 564, 597, 597], "q = (0, 1/2, 0)": [87, 87, 99, 99, 124, 124, 130, 130, 141, 141, 159, 159, 167, 167, 188, 188, 194, 194, 217, 217, 232, 232, 239, 239, 282, 282, 306, 306, 312, 312, 322, 322, 362, 362, 388, 388, 414, 414, 419, 419, 445, 445, 466, 466, 482, 482, 488, 488, 505, 505, 508, 508, 538, 538, 543, 543, 555, 555, 579, 579], "q = (1/2, 1/2, 0)": [92, 92, 106, 106, 109, 109, 121, 121, 142, 142, 152, 152, 166, 166, 183, 183, 191, 191, 225, 225, 226, 226, 249, 249, 273, 273, 283, 283, 323, 323, 345, 345, 363, 363, 391, 391, 407, 407, 431, 431, 434, 434, 451, 451, 465, 465, 481, 481, 494, 494, 520, 520, 526, 526, 543, 543, 555, 555, 573, 573], "q = (1/2, 1/2, 1/2)": [100, 100, 101, 101, 106, 106, 129, 129, 135, 135, 149, 149, 163, 163, 183, 183, 188, 188, 215, 215, 243, 243, 255, 255, 264, 264, 292, 292, 322, 322, 340, 340, 372, 372, 393, 393, 403, 403, 431, 431, 433, 433, 455, 455, 458, 458, 482, 482, 490, 490, 522, 522, 523, 523, 534, 534, 555, 555, 559, 559]}, "dispersion_cm-1": {"(ζ, 0, 0)": {"ζ = 0": [0, 0, 0, 87, 121, 124, 132, 139, 149, 151, 153, 158, 158, 163, 169, 181, 197, 216, 231, 232, 253, 254, 269, 272, 277, 285, 288, 304, 308, 323, 323, 334, 345, 363, 385, 388, 398, 398, 406, 425, 442, 444, 458, 474, 475, 481, 482, 490, 492, 493, 495, 511, 515, 529, 530, 533, 537, 544, 547, 597], "ζ = 1/4*": [65, 68, 98, 105, 109, 114, 125, 136, 140, 141, 150, 157, 165, 175, 176, 186, 186, 207, 217, 218, 245, 249, 251, 257, 277, 279, 293, 294, 319, 322, 337, 342, 351, 359, 375, 381, 400, 405, 422, 423, 448, 450, 463, 464, 468, 481, 484, 486, 491, 500, 504, 521, 524, 534, 542, 547, 549, 557, 563, 599], "ζ = 1/2": [84, 96, 104, 113, 113, 114, 130, 130, 133, 139, 140, 148, 172, 179, 187, 192, 205, 208, 219, 221, 226, 237, 237, 244, 268, 268, 280, 299, 311, 327, 345, 350, 355, 359, 368, 369, 407, 419, 421, 429, 450, 458, 461, 463, 471, 481, 482, 492, 493, 498, 515, 516, 534, 537, 557, 561, 565, 566, 581, 599]}, "(0, ζ, 0)": {"ζ = 0": [0, 0, 0, 87, 121, 124, 132, 138, 151, 151, 153, 158, 158, 162, 169, 172, 199, 216, 230, 232, 248, 254, 258, 269, 277, 288, 299, 306, 308, 323, 323, 334, 346, 363, 388, 398, 398, 398, 410, 415, 435, 442, 444, 458, 474, 481, 488, 490, 492, 493, 500, 515, 529, 530, 532, 535, 542, 544, 547, 593], "ζ = 1/4*": [51, 54, 91, 99, 117, 118, 127, 139, 147, 151, 151, 158, 161, 172, 174, 182, 185, 199, 224, 225, 230, 251, 258, 266, 277, 281, 300, 303, 310, 319, 320, 330, 356, 364, 383, 393, 401, 413, 414, 419, 434, 454, 457, 457, 478, 479, 486, 490, 495, 497, 509, 520, 529, 534, 538, 541, 546, 550, 556, 591], "ζ = 1/2": [87, 87, 99, 99, 124, 124, 130, 130, 141, 141, 159, 159, 167, 167, 188, 188, 194, 194, 217, 217, 232, 232, 239, 239, 282, 282, 306, 306, 312, 312, 322, 322, 362, 362, 388, 388, 414, 414, 419, 419, 445, 445, 466, 466, 482, 482, 488, 488, 505, 505, 508, 508, 538, 538, 543, 543, 555, 555, 579, 579]}, "(0, 0, ζ)": {"ζ = 0": [0, 0, 0, 87, 121, 124, 132, 140, 149, 151, 153, 158, 158, 169, 172, 180, 197, 216, 232, 235, 253, 254, 267, 269, 277, 285, 289, 304, 308, 323, 323, 334, 345, 365, 385, 388, 398, 399, 406, 435, 442, 444, 450, 458, 474, 475, 481, 490, 492, 493, 494, 511, 515, 530, 530, 533, 542, 544, 547, 602], "ζ = 1/4*": [33, 41, 69, 85, 109, 110, 130, 141, 149, 153, 155, 157, 162, 168, 173, 188, 198, 213, 226, 231, 246, 254, 255, 269, 282, 284, 287, 298, 319, 323, 327, 333, 349, 364, 385, 387, 396, 398, 410, 430, 440, 444, 460, 465, 475, 478, 480, 485, 487, 493, 499, 510, 527, 530, 530, 536, 540, 544, 563, 600], "ζ = 1/2": [64, 64, 78, 78, 110, 110, 138, 138, 143, 143, 159, 159, 167, 167, 173, 173, 208, 208, 228, 228, 249, 249, 255, 255, 285, 285, 292, 292, 325, 325, 329, 329, 358, 358, 385, 385, 397, 397, 420, 420, 442, 442, 473, 473, 474, 474, 482, 482, 487, 487, 505, 505, 530, 530, 537, 537, 544, 544, 588, 588]}}, "density_of_states": {"bin_width_cm-1": 40, "percent_of_modes": [0, 2, 8, 10, 9, 8, 7, 5, 7, 6, 7, 9, 9, 10, 4, 0]}, "mean_frequency_cm-1": 328, "mean_frequency_by_element_cm-1": {"Y": 174, "Mn": 332, "Pd": 183, "O": 403}, "debye_temperature_of_the_mean_frequency_K": 630, "widest_gap_cm-1": 0, "zero_point_energy_meV_per_atom": 61.1, "vibrational_free_energy_meV_per_atom": {"50 K": 61, "100 K": 60, "200 K": 51, "298 K": 34, "600 K": -54, "1000 K": -228}, "vibrational_entropy_J_per_K_mol_atoms": {"50 K": 1.0, "100 K": 4.5, "200 K": 12.7, "298 K": 19.9, "600 K": 35.2, "1000 K": 47.5}, "isochoric_heat_capacity_J_per_K_mol_atoms": {"50 K": 2.7, "100 K": 7.9, "200 K": 15.9, "298 K": 19.8, "600 K": 23.5, "1000 K": 24.4}, "isochoric_specific_heat_at_298_K_J_per_g_K": 0.456, "mean_on_site_force_constant_N_per_m": {"Y": 197, "Mn": 415, "Pd": 255, "O": 169}, "rms_displacement_along_one_axis_at_298_K_Å": {"Y": 0.07, "Mn": 0.057, "Pd": 0.061, "O": 0.081}, "rms_displacement_along_one_axis_at_0_K_Å": {"Y": 0.036, "Mn": 0.035, "Pd": 0.032, "O": 0.056}, "rms_displacement_by_axis_at_298_K_Å": {"Y": {"a": 0.071, "b": 0.063, "c": 0.075}, "Mn": {"a": 0.058, "b": 0.056, "c": 0.058}, "Pd": {"a": 0.063, "b": 0.059, "c": 0.062}, "O": {"a": 0.08, "b": 0.077, "c": 0.084}}}, "ground_state": {"method": "r²SCAN+U", "program": "dft", "energy_above_hull_meV_per_atom": 80, "magnetic_order": "ferromagnetic", "kind_of_order_is_decided_in_this_method": false}, "notes_on_the_results": {"notes": ["The zone's boundary is listed only where a wave doubles the cell. The softest mode there has 42% of its kinetic energy on Y, 24% on Pd, 23% on O and 11% on Mn, and moves the atoms mostly along a.", "The spectrum has no gap wider than 6 cm⁻¹.", "The forces are those of its calculated ferromagnetic order at 0 K.", "The remaining notes are on the crystal's structure and ground state.", "The magnetic order is undecided, since the lowest states are too close to rank with confidence.", "The crystal has moments on Pd, which has no U, and in our tests on such compounds the gap in r²SCAN+U was typically a third of HSE06's."]}, "run_times": {"this_property": ["r²SCAN+U single point, 145 runs (spin-polarised): from 43 s (20 atoms, 256 k-points) to 8.0 min (40 atoms, 128 k-points) on 16 vCPUs, summing to 8.0 h.", "PBEsol+U single point (20 atoms, 48 k-points, spin-polarised): 22 s on 4 vCPUs (Intel Xeon).", "PBEsol+U single point, 2 runs (20 atoms, spin-polarised): 23 s (168 k-points) and 33 s (192 k-points) on 16 vCPUs (Intel Xeon).", "PBEsol+U relaxation (20 atoms, 90 k-points, spin-polarised, 5 steps): 25 s on 16 vCPUs (Intel Xeon).", "PBEsol+U single point with band energies, 3 runs (20 atoms, 168 k-points, spin-polarised): from 26 s (bands at 17 k-points) to 51 s (bands at 166 k-points) on 16 vCPUs (Intel Xeon), summing to 1.8 min.", "PBEsol+U DFPT permittivity and Born charges with their ground state (20 atoms, 96 k-points, further k-points of its own for the field's response, spin-polarised): 5.1 min on 16 vCPUs (Intel Xeon).", "phonopy, phonon spectrum and thermal properties from given force constants (20 atoms): 5 s on 4 vCPUs (AMD EPYC).", "phonopy, phonon density of states from given force constants (20 atoms): 3 s on 4 vCPUs (AMD EPYC).", "phonopy, phonon dispersion from given force constants (20 atoms): 2 s on 4 vCPUs (AMD EPYC).", "Together these used 130 vCPU-hours."]}}